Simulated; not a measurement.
{"formula": "Zn(NO3)2", "space_group": "Pa-3", "property": "effective masses", "method": {"name": "r²SCAN without spin–orbit coupling or phonons, as the bare bands' conductivity masses, averaged over each edge's carriers at 300 K", "program": "The DFT code and BoltzTraP2 26.3.1"}, "notes": ["The distance to the next band is the least at one k-point, among the states within 0.1 eV of the edge.", "Coordinates of k are in the reciprocal axes of the conventional cell.", "The remaining notes are on the crystal's structure and ground state.", "The gap in r²SCAN is typically 20 to 30% too narrow, by our tests."], "caution": "Some of these results are doubtful; see the notes after them.", "values": {"electron_mass_mₑ": 17, "electron_density_of_states_mass_mₑ": 29, "effective_density_of_conduction_states_at_300_K_per_cm3": 3.8e+21, "conduction_bottom_at": "near k = (0.22, 0.22, 0.22)", "distance_to_the_next_conduction_band_eV": 0.0, "hole_mass_mₑ": 4.6, "hole_density_of_states_mass_mₑ": 8.4, "effective_density_of_valence_states_at_300_K_per_cm3": 6.1e+20, "valence_top_at": "Γ", "distance_to_the_next_valence_band_eV": 0.0}, "structure": {"cell": {"a": 7.483}, "sites": [["Zn", "4a", 0, 0, 0], ["N", "8c", 0.3232, 0.3232, 0.3232], ["O", "24d", 0.0561, 0.7081, 0.3173]], "relaxed_in": "r²SCAN", "starting_structure": "a calculated one from the Materials Project"}, "ground_state": {"method": "r²SCAN", "program": "dft", "energy_above_hull_meV_per_atom": 6, "magnetic_order": "none"}, "notes_on_the_results": {"notes": ["Three bands meet at the valence top, to within 5 meV.", "The remaining notes are on the crystal's structure and ground state.", "The crystal lies 6 meV per atom above another structure of this formula, one built by analogy with a form of CoN₂O₆, in space group R-3."], "on_the_method": {"known_error": "We have no test on bands as narrow as its electrons' and holes', whose masses depend strongly on the functional, and whose real carriers often hop as small polarons."}}, "run_times": {"this_property": ["r²SCAN single point with band energies, 5 runs (36 atoms, 3×3×3 k-mesh): from 8 s (bands at 15 k-points) to 49 s (bands at 320 k-points) on 16 vCPUs (AMD EPYC), summing to 2.3 min.", "r²SCAN single point with band energies (36 atoms, 3×3×3 k-mesh, bands at 1 k-point): 9 s on 4 vCPUs (AMD EPYC).", "BoltzTraP2, band interpolation and Boltzmann transport (36 atoms, 14 bands, 148 irreducible k-points): 5 s on 4 vCPUs (AMD EPYC).", "Together these used 37 vCPU-minutes."]}}